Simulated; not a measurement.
{"formula": "Gd(C2O4)Cl·3H2O", "space_group": "P2_1/c", "property": "a calculation that gave no result", "of": {"calculation": "the peeling of one layer"}, "method": {"name": "the peeling of one layer, for the crystal as relaxed in r²SCAN+rVV10", "program": "The DFT code for the ground state"}, "notes": ["The remaining notes are on the crystal's structure and ground state.", "The gap in r²SCAN+rVV10 is typically 20 to 30% too narrow, by our tests.", "r²SCAN+rVV10 can choose the wrong magnetic order, or give one to a crystal that really has none."], "caution": "Some of these results are doubtful; see the notes after them.", "structure": {"cell": {"a": 5.807, "b": 15.25, "c": 8.805, "beta": 114.96}, "sites": [["Gd", "4e", 0.193, 0.1072, 0.1726], ["H", "4e", 0.0412, 0.6139, 0.7016], ["H", "4e", 0.1141, 0.6307, 0.1141], ["H", "4e", 0.1607, 0.1646, 0.5013], ["H", "4e", 0.1882, 0.179, 0.8398], ["H", "4e", 0.2354, 0.7343, 0.3542], ["H", "4e", 0.2477, 0.7248, 0.5319], ["C", "4e", 0.3907, 0.5314, 0.4514], ["C", "4e", 0.4081, 0.5391, 0.964], ["O", "4e", 0.0595, 0.1332, 0.3976], ["O", "4e", 0.0799, 0.152, 0.8863], ["O", "4e", 0.1315, 0.721, 0.4134], ["O", "4e", 0.1973, 0.5256, 0.4811], ["O", "4e", 0.2416, 0.5306, 0.8159], ["O", "4e", 0.4195, 0.5825, 0.3506], ["O", "4e", 0.4381, 0.6039, 0.0567], ["Cl", "4e", 0.4386, 0.2267, 0.7244]], "relaxed_in": "r²SCAN+rVV10", "starting_structure": "a calculated one from the Materials Project"}, "ground_state": {"method": "r²SCAN+rVV10", "program": "dft", "energy_above_hull_meV_per_atom": 17, "magnetic_order": "ferromagnetic", "kind_of_order_is_decided_in_this_method": false}, "notes_on_the_results": {"notes": ["Those differ slightly, which adds to the error of any difference between the runs, and can by itself fail a check.", "One of the crystal's layers was to be taken out into vacuum, but the free layer's band gap or moments differ so much from the crystal's that its magnetic electrons may have settled in another state, so the two energies aren't compared.", "The remaining notes are on the crystal's structure and ground state.", "The magnetic order is undecided, since the lowest states are too close to rank with confidence."]}, "run_times": {"this_calculation": ["r²SCAN+rVV10 single point, 2 runs (spin-polarised): 21 s (34 atoms, 12 k-points, cell with vacuum) and 29 s (68 atoms, 24 k-points) on 16 vCPUs (AMD EPYC).", "r²SCAN+rVV10 single point (34 atoms, 12 k-points, spin-polarised, cell with vacuum): 84 s on 16 vCPUs (AMD EPYC).", "Together these used 36 vCPU-minutes."]}}